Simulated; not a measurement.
{"formula": "MnRh14Zn", "space_group": "Amm2", "property": "relaxed structure and formation energy", "method": {"name": "r²SCAN", "program": "dft", "known_error": "On magnetic metals in our tests, it missed measured formation enthalpies by 0.08 eV per atom and volumes by 2% on average. Its competing phases and elements may have used any of our builds. Put on one zero, their energies agreed within 0.13 meV per atom in nine of ten, but about one magnetic run in fifty ended in another state."}, "notes": ["A learned potential took the relaxation's first steps, and DFT finished it. No distortion of lower symmetry was looked for, except any that an order of spins or orbitals brings, so the crystal may be unstable against one.", "The hull is built from a list of measured and predicted phases of these elements, in the same method. Most of those were relaxed by a learned potential and then loosely by DFT, which in a few left the potential's cell as it was.", "In our tests the cohesive energies of 22 transition metals missed by 0.4 eV per atom on average, and a compound carries its elements' errors in proportion.", "The states at the Fermi level are averaged over about 0.1 eV.", "A label such as Rh1 counts that element's sites, in the structure's order.", "The formation energy is relative to antiferromagnetic δ-Mn (lower in r²SCAN than its usual form), fcc Rh and hcp Zn.", "Our list of phases has no other structure of this formula, so none was compared.", "r²SCAN can give a metal moments that are too large, or that the real one lacks, and can choose the wrong order."], "values": {"formation_energy_eV_per_atom": -0.075, "energy_above_hull_meV_per_atom": 44, "cohesive_energy_eV_per_atom": 5.13, "band_gap_eV": 0.0, "states_at_fermi_level_per_eV_per_atom": 1.19, "unenhanced_sommerfeld_coefficient_mJ_per_K2_per_mol_of_atoms": 2.81, "density_g_per_cm3": 11.8, "volume_Å3_per_atom": 13.73, "magnetic_order": "antiferromagnetic", "kind_of_order_is_decided_in_this_method": true, "net_moment_μB_per_formula_unit": 0.0, "dimensions_of_bonding": 3, "is_polar": true, "nearest_neighbours_Å": {"Mn–Rh": 2.67, "Rh–Rh": 2.67, "Rh–Zn": 2.67}, "neighbours": {"Mn": "10 Rh (2 at 2.67, 6 at 2.68 and 2 at 2.69 Å) and 2 Zn at 2.70 Å [anticuboctahedron]", "Rh1, Rh2 and Rh6": "12 Rh at 2.68 to 2.70 Å [anticuboctahedron]", "Rh3": "11 Rh at 2.67 to 2.70 Å and 1 Mn at 2.67 Å [cuboctahedron]", "Rh4": "1 Zn at 2.67 Å and 11 Rh (4 at 2.68, 2 at 2.69 and 5 at 2.70 Å) [cuboctahedron]", "Rh5": "8 Rh (4 at 2.67, 3 at 2.68 and 1 at 2.71 Å), 2 Zn at 2.67 and 2.70 Å and 2 Mn at 2.68 and 2.69 Å [anticuboctahedron]", "Rh7": "10 Rh at 2.67 to 2.70 Å, 1 Mn at 2.68 Å and 1 Zn at 2.68 Å [cuboctahedron]", "Zn": "10 Rh (4 at 2.67, 4 at 2.68 and 2 at 2.70 Å) and 2 Mn at 2.70 Å [anticuboctahedron]"}, "lowest_mixture_of_other_formulas": [{"formula": "MnRh7", "space_group": "Fm-3m", "share_of_atoms": 0.5, "formation_energy_eV_per_atom": -0.129, "structure_is_by_analogy": true}, {"formula": "Rh", "share_of_atoms": 0.375}, {"formula": "RhZn", "space_group": "Pm-3m", "share_of_atoms": 0.125, "formation_energy_eV_per_atom": -0.436, "structure_is_from": "the Materials Project"}], "energy_above_that_mixture_meV_per_atom": 44}, "structure": {"cell": {"a": 8.768, "b": 5.392, "c": 9.29}, "sites": [["Mn", "2a", 0, 0, 0], ["Rh", "2b", 0.5, 0, 0.1664], ["Rh", "2b", 0.5, 0, 0.6662], ["Rh", "4c", 0.248, 0, 0.833], ["Rh", "4c", 0.2476, 0, 0.3329], ["Rh", "4d", 0, 0.2487, 0.7491], ["Rh", "4e", 0.5, 0.25, 0.9165], ["Rh", "8f", 0.2491, 0.2497, 0.0833], ["Zn", "2a", 0, 0, 0.5003]], "relaxed_in": "r²SCAN", "before_relaxation": {"source": "a calculated one from the Alexandria database", "space_group": "Amm2", "cell": {"a": 8.858, "b": 5.441, "c": 9.369}, "sites": [["Mn", "2a", 0, 0, 0], ["Rh", "2b", 0.5, 0, 0.1665], ["Rh", "2b", 0.5, 0, 0.6663], ["Rh", "4c", 0.2469, 0, 0.834], ["Rh", "4c", 0.2482, 0, 0.3332], ["Rh", "4d", 0, 0.2487, 0.7502], ["Rh", "4e", 0.5, 0.2498, 0.9167], ["Rh", "8f", 0.2474, 0.249, 0.0832], ["Zn", "2a", 0, 0, 0.5003]]}}, "run_times": {"relaxation_and_ground_state": ["The learned potential PET-OMat, first guess at the structure, which DFT may not use (16 atoms): 10 s on 4 vCPUs (AMD EPYC).", "r²SCAN single point, 2 runs (16 atoms, spin-polarised): 74 s (144 k-points, light settings) and 2.3 min (48 k-points) on 16 vCPUs (Intel Xeon).", "r²SCAN relaxation, 2 runs (spin-polarised): 66 s (16 atoms, 180 k-points, 5 steps) and 3.2 min (32 atoms, 90 k-points, 4 steps) on 16 vCPUs (Intel Xeon).", "r²SCAN single point, 14 runs (spin-polarised): from 14 s (16 atoms, 144 k-points, light settings) to 4.8 min (32 atoms, 512 k-points) on 16 vCPUs, summing to 21 min.", "r²SCAN single point with band energies (32 atoms, 512 k-points, bands at 174 k-points, spin-polarised): 7.8 min on 16 vCPUs (Intel Xeon).", "Together these used 9.7 vCPU-hours."]}}